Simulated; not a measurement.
{"title": "The residual resistivity of CoSi (B20) with a long-range order of 0.75", "composition, at.%": {"Co": 50.0, "Si": 50.0}, "the perfect crystal": "CoSi (B20), P2_13 (198)", "series": ["The residual resistivity of CoSi (B20) as it loses its order", "The residual resistivity of silicides with a long-range order of about 0.75"], "method": "The Kubo–Greenwood formula, summed by our own script on the levels and velocities of plane-wave PAW DFT in VASP 6.6.1, in PBEsol, r²SCAN and LDA, all on structures that PBEsol relaxed at 400 eV on 2×2×2 k-points. Each method has one self-consistent run on each cell, on 8 other inequivalent k-points, at 400 eV, with a Gaussian smearing of 0.1 eV and the PBE PAW datasets Si and Co. The moments are collinear and began parallel, but were free to turn over, and no other magnetic order was tried. Each spin's resistivity is fitted alone, and the two are combined in parallel, as if no spin flipped. PBEsol comes first, since r²SCAN tends to overestimate metals' moments. Since weak moments are easily lost, each run's charge first settled without spin, and moments of 0.8 μB on each Co then had 20 steps of plain mixing, before Pulay's. The atoms' relaxation lacked that care, and may have had smaller moments or none. The perfect crystal was run without spin. A periodic cell conducts perfectly by itself, so each one's conductivity, as a mean over directions, was summed with an added scattering rate η of 0.1 to 0.5 eV (a Lorentzian's half width), and fitted to 1/(ρ + aη) + cη. The result is the cells' mean ρ, and the extrapolation is our own. The atoms are at rest, so it leaves out phonons, as well as grain boundaries, surfaces, spin–orbit coupling and localisation beyond the cell.", "structures found by": "Three supercells of different shapes each had 96 Co and 96 Si sites. In each, 12 random atoms of each element swapped places. The long-range order is 1 less the shares of each element's sites that hold the other, so that 0 is random. Each cell was shaken and relaxed on the learned potential PET-MAD, and PBEsol then relaxed its atoms and its cell. The disorder is frozen in, and wasn't annealed. We didn't calculate whether the crystal would hold so much, or would hold it in this form, so a real film may instead have other defects, clusters or a second phase.", "our tests": "We compared about 680 of our results with about 3 defects for each 100 sites, in PBEsol, with the dilute limit by another method and program, which they needn't match exactly. In hosts with ample carriers, about 530 defects with no spin gave a median of 0.99 times that limit, with four fifths between 0.78 and 1.22 times, and all between 0.3 and 2.5. Another 70 weak scatterers, whose limit is under 5 µΩ·cm, gave 0.8 to 2.3 times, and 34 that were run with spin 0.2 to 1.9. In semimetals and other hosts with few carriers, 46 gave 0.1 to 3.3 times. That leaves out the cases that we call unresolved and ten whose guests lay in another place, and no larger amount was compared. The functionals share these errors, so their spread is no bound on them.", "lab check": "This method narrowly passed its lab check on crystals. r²SCAN (or PBEsol, for three with moments) was off by a factor of 1.32 on average, where our limit for passing is 1.35, against the measured residual resistivities of 21 crystals with 2 to 26% of vacancies or solutes. It gave 0.6 to 1.3 times the measured value, but 3.5 times for one nitride whose perfect crystal is unstable. It put in the right order all ten pairs that differ only in amount, and whose measured values differ by over 20%. None had interstitials or exchanged atoms, and none was of NiAl, TiN, Ru, Mo, Rh or Ir.", "doubts": ["Its moments began parallel, and its electrons' spins never flip. Unaligned moments or spin–orbit coupling could raise the value. r²SCAN tends to overestimate metals' moments.", "Some of these results are doubtful; see the notes after them."], "results": {"PBEsol": {"the residual resistivity, in µΩ·cm": 258, "the same from each cell alone, µΩ·cm": [263, 261, 249], "the same from η of 0.2 to 0.6 eV, µΩ·cm": 256, "the same for each spin alone, along the starting moments and against them, as a mean over the cells with spin, µΩ·cm": [510, 520], "the same for the perfect crystal, which should give zero, µΩ·cm": 312.2, "states at the Fermi level, per eV and atom": 0.53, "the perfect crystal's states there": 0.16, "energy over the perfect crystal, eV per atom": 0.25, "mean and largest size of an atom's moment, μB": [0.08, 1.39], "each cell's net moment and the sum of its atoms' moments' sizes, μB": [[16.5, 17.4], [12.3, 12.8], [14.6, 15.3]]}, "r²SCAN": {"the residual resistivity, in µΩ·cm": 306, "the same from each cell alone, µΩ·cm": [311, 312, 296], "the same from η of 0.2 to 0.6 eV, µΩ·cm": 302, "the same for each spin alone, along the starting moments and against them, as a mean over the cells with spin, µΩ·cm": [550, 690], "the same for the perfect crystal, which should give zero, µΩ·cm": 372.5, "states at the Fermi level, per eV and atom": 0.4, "the perfect crystal's states there": 0.15, "energy over the perfect crystal, eV per atom": 0.245, "mean and largest size of an atom's moment, μB": [0.18, 1.77], "each cell's net moment and the sum of its atoms' moments' sizes, μB": [[28.2, 32.5], [25.9, 31.5], [31.6, 36.9]]}, "LDA": {"the residual resistivity, in µΩ·cm": 246, "the same from each cell alone, µΩ·cm": [254, 246, 239], "the same from η of 0.2 to 0.6 eV, µΩ·cm": 245, "the same for each spin alone, along the starting moments and against them, as a mean over the cells with spin, µΩ·cm": [490, 500], "the same for the perfect crystal, which should give zero, µΩ·cm": 290.7, "states at the Fermi level, per eV and atom": 0.56, "the perfect crystal's states there": 0.17, "energy over the perfect crystal, eV per atom": 0.257, "mean and largest size of an atom's moment, μB": [0.06, 1.16], "each cell's net moment and the sum of its atoms' moments' sizes, μB": [[13.2, 13.7], [8.2, 8.2], [10.0, 10.3]]}}, "the methods' range, as % of their mean": 22, "each element's rough share of the states at the Fermi level within the atoms' spheres, in PBEsol, %": {"Co": 94, "Si": 6}, "the relaxed cells, in PBEsol": {"density, g/cm³": 6.59, "the perfect crystal's density, g/cm³": 6.85, "swelling over the perfect crystal with as many sites, % by volume (unsure by 0.5 points or more)": 4.0, "the largest principal strain of any cell against the perfect crystal, at equal volumes, % (unsure by up to 2 points)": 1.7, "rms move of the atoms from their sites, Å": 0.29, "shortest and typical distance from an atom of the first element to the nearest of the second, Å": {"Co–Co": [2.22, 2.55], "Co–Si": [2.11, 2.25], "Si–Si": [2.37, 2.52]}}, "the first cell": {"vectors, Å": [[0.001, -8.827, -8.902], [-0.004, -8.895, 8.97], [-13.269, -0.002, 0.004]], "atoms, Å": [["Si", -8.16, -12.64, 0.54], ["Si", -5.13, -9.54, 3.87], ["Si", -5.95, -12.35, 1.55], ["Si", -8.19, -11.72, 3.12], ["Si", -6.9, -10.0, 0.54], ["Si", -5.01, -5.35, -0.75], ["Si", -8.08, -7.41, -1.58], ["Si", -7.23, -6.08, -3.67], ["Si", -5.82, -8.17, 1.67], ["Si", -8.11, -7.31, 2.96], ["Si", -7.33, -5.99, 0.74], ["Si", -5.2, -13.81, -0.77], ["Si", -6.01, -7.99, 6.11], ["Si", -6.89, -5.8, 4.97], ["Si", -5.2, -0.85, -0.72], ["Si", -6.15, -3.68, -2.8], ["Si", -7.34, -10.43, 5.3], ["Si", -5.08, -9.59, -5.07], ["Si", -5.86, -3.85, 1.57], ["Si", -8.03, -2.91, 2.75], ["Si", -4.96, -9.2, -1.11], ["Si", -5.92, -12.58, -2.97], ["Si", -8.35, -11.77, -1.79], ["Si", -7.3, -10.23, -3.77], ["Si", -5.69, -15.03, 1.64], ["Si", -5.23, -13.84, 3.81], ["Si", -6.02, -8.57, -7.54], ["Si", -7.95, -7.34, -6.09], ["Si", -7.81, -15.04, 0.36], ["Si", -3.46, -12.7, 0.7], ["Si", -0.68, -9.59, 3.91], ["Si", -1.31, -12.47, 1.89], ["Si", -3.79, -11.65, 3.07], ["Si", -2.78, -10.19, 0.84], ["Si", -0.66, -5.19, -0.69], ["Si", -1.69, -8.22, -2.85], ["Si", -2.86, -6.12, -3.63], ["Si", -0.81, -5.21, 3.88], ["Si", -1.72, -8.07, 1.7], ["Si", -3.74, -7.16, 3.23], ["Si", -2.92, -6.07, 0.5], ["Si", -0.84, -13.93, -0.53], ["Si", -1.59, -8.01, 6.08], ["Si", -3.7, -16.12, -1.38], ["Si", -3.71, -3.75, -3.62], ["Si", -0.69, -9.58, 8.26], ["Si", -1.26, -3.72, -2.83], ["Si", -3.67, -2.83, -1.33], ["Si", -2.84, -10.19, 5.29], ["Si", -1.07, -9.61, -4.91], ["Si", -1.48, -3.79, 1.49], ["Si", -3.77, -3.11, 3.02], ["Si", -2.87, -1.64, 0.74], ["Si", -0.48, -9.68, -0.66], ["Si", -1.57, -12.63, -2.94], ["Si", -3.61, -11.5, -1.67], ["Si", -1.68, -14.89, 1.53], ["Si", -0.62, -5.02, -5.03], ["Si", -1.56, -8.38, -7.39], ["Si", -3.78, -7.3, -6.23], ["Si", -12.49, -11.92, 0.63], ["Si", -11.74, -10.2, 2.79], ["Si", -9.32, -10.35, 1.47], ["Si", -9.54, -9.43, 3.96], ["Si", -10.61, -12.77, 1.92], ["Si", -9.44, -5.13, -0.73], ["Si", -10.37, -8.15, -2.86], ["Si", -12.6, -7.4, -1.66], ["Si", -11.73, -5.99, -3.6], ["Si", -12.75, -8.0, 0.8], ["Si", -9.56, -4.92, 3.61], ["Si", -10.39, -8.05, 1.84], ["Si", -12.51, -7.2, 3.23], ["Si", -11.62, -5.8, 0.71], ["Si", -9.14, -5.96, 5.75], ["Si", -9.72, -14.12, -0.88], ["Si", -10.29, -8.2, 6.22], ["Si", -12.63, -16.19, -1.35], ["Si", -11.72, -5.78, 5.38], ["Si", -9.31, -0.84, -0.72], ["Si", -10.18, -3.7, -2.81], ["Si", -12.51, -2.92, -1.52], ["Si", -11.73, -10.45, 5.35], ["Si", -11.99, -9.51, -6.0], ["Si", -9.37, -9.74, -5.27], ["Si", -10.37, -3.75, 1.5], ["Si", -12.72, -3.12, 2.92], ["Si", -11.73, -1.63, 0.57], ["Si", -9.61, -9.62, -0.88], ["Si", -12.2, -11.78, -1.77], ["Si", -11.75, -10.5, -3.74], ["Si", -10.4, -7.39, -5.19], ["Si", -9.43, -13.94, 3.87], ["Si", -10.36, -8.37, -7.47], ["Si", -12.9, -7.2, -6.08], ["Si", -11.86, -14.94, 0.98], ["Co", -7.41, -9.55, 2.83], ["Co", -4.93, -10.4, 1.63], ["Co", -6.01, -11.64, 3.86], ["Co", -8.42, -8.14, -4.01], ["Co", -7.22, -5.23, -1.5], ["Co", -4.99, -5.66, -3.05], ["Co", -6.09, -7.36, -0.45], ["Co", -5.95, -7.99, -2.9], ["Co", -8.34, -8.31, 0.66], ["Co", -7.28, -5.1, 2.81], ["Co", -5.0, -6.07, 1.55], ["Co", -5.97, -7.44, 3.79], ["Co", -4.93, -5.12, 3.79], ["Co", -8.14, -8.11, 5.09], ["Co", -7.33, -13.83, -1.63], ["Co", -4.98, -14.79, -2.75], ["Co", -5.92, -16.05, -0.41], ["Co", -8.45, -16.12, -1.52], ["Co", -8.16, -3.85, -3.84], ["Co", -7.19, -9.4, 7.27], ["Co", -4.96, -10.62, 6.09], ["Co", -5.8, -3.11, -0.6], ["Co", -8.03, -2.83, -1.5], ["Co", -8.18, -3.89, 0.66], ["Co", -7.24, -9.54, -5.98], ["Co", -4.97, -1.77, 1.64], ["Co", -6.04, -11.68, -5.08], ["Co", -7.27, -1.64, 0.5], ["Co", -8.15, -12.7, -3.93], ["Co", -7.4, -9.56, -1.6], ["Co", -5.22, -10.46, -2.88], ["Co", -6.22, -11.75, -0.62], ["Co", -8.26, -8.28, -8.18], ["Co", -7.33, -13.8, 2.57], ["Co", -5.91, -7.14, -5.3], ["Co", -2.87, -9.48, 3.04], ["Co", -0.54, -10.22, 1.68], ["Co", -1.77, -11.74, 4.1], ["Co", -3.8, -8.1, -4.01], ["Co", -2.78, -4.9, -1.7], ["Co", -0.65, -6.06, -2.87], ["Co", -1.34, -7.39, -0.55], ["Co", -3.76, -7.28, -1.64], ["Co", -3.78, -8.22, 0.69], ["Co", -2.72, -5.17, 2.66], ["Co", -0.5, -6.11, 1.59], ["Co", -1.45, -7.39, 3.86], ["Co", -3.86, -8.21, 5.26], ["Co", -2.94, -13.68, -1.44], ["Co", -0.58, -14.81, -2.66], ["Co", -1.61, -16.17, -0.42], ["Co", -2.87, -5.85, 5.09], ["Co", -2.82, -9.51, 7.43], ["Co", -0.62, -10.41, 6.11], ["Co", -1.47, -2.87, -0.62], ["Co", -3.71, -3.91, 0.65], ["Co", -2.95, -9.53, -6.09], ["Co", -0.54, -10.45, -7.24], ["Co", -1.61, -11.82, -5.16], ["Co", -3.76, -12.51, -3.68], ["Co", -2.67, -9.52, -1.32], ["Co", -0.6, -10.54, -2.76], ["Co", -1.57, -11.72, -0.28], ["Co", -2.9, -10.27, -3.68], ["Co", -3.85, -8.44, -8.3], ["Co", -2.99, -13.75, 3.01], ["Co", -1.67, -7.1, -5.3], ["Co", -3.78, -14.88, 0.68], ["Co", -10.35, -11.66, 3.93], ["Co", -12.68, -12.21, 2.89], ["Co", -11.39, -9.72, 0.66], ["Co", -12.63, -8.31, -4.03], ["Co", -11.62, -5.12, -1.55], ["Co", -9.45, -6.05, -2.87], ["Co", -10.58, -7.38, -0.52], ["Co", -11.7, -5.07, 2.93], ["Co", -9.48, -6.01, 1.6], ["Co", -10.37, -7.16, 4.06], ["Co", -12.57, -8.23, 5.27], ["Co", -11.95, -13.84, -0.99], ["Co", -10.61, -16.17, -0.4], ["Co", -12.44, -3.82, -3.65], ["Co", -11.71, -9.54, 7.46], ["Co", -9.5, -10.35, 6.05], ["Co", -10.39, -2.92, -0.65], ["Co", -12.62, -3.82, 0.62], ["Co", -9.54, -1.66, 1.52], ["Co", -10.56, -11.61, -5.24], ["Co", -12.73, -12.65, -3.85], ["Co", -11.71, -9.49, -1.76], ["Co", -9.53, -10.37, -3.07], ["Co", -10.21, -11.89, -0.16], ["Co", -10.36, -12.83, -2.73], ["Co", -12.62, -8.34, -8.1], ["Co", -11.57, -14.36, 3.19], ["Co", -9.55, -15.08, 1.86]]}, "notes_on_the_results": {"doubts": ["Above about 300 µΩ·cm, localisation and the functionals' too small gaps matter, so the true value may be far higher.", "The perfect crystal should give zero, but gives 310 µΩ·cm in PBEsol, 370 µΩ·cm in r²SCAN and 290 µΩ·cm in LDA, as the fit can take low transitions between a crystal's own bands for scattering. But these cells' spectrum in PBEsol is flat on average up to 0.3 eV, and each method's value is within 10% of what its lowest 0.05 eV gives with no fit, so the fit probably doesn't err so here.", "The perfect crystal has few or slow carriers, which so few k-points sample poorly, so with few or weak defects the value may be off severalfold."]}, "run_times": ["relaxations with the learned potential PET-MAD, and not DFT, 4 runs (192 atoms): 34 to 189 s each on 4 vCPUs (AMD EPYC).", "PBEsol test for moments, in VASP, 4 runs (192 atoms): 1,492 to 3,008 s each on 32 vCPUs (AMD EPYC, Intel Xeon).", "PBEsol relaxation, in VASP, 10 runs (192 atoms): 1,229 to 8,873 s each on 32 vCPUs (AMD EPYC, Intel Xeon).", "r²SCAN single point with optical matrix elements, in VASP, 6 runs (192 atoms): 1,811 to 16,525 s each on 32 vCPUs (AMD EPYC).", "PBEsol single point with optical matrix elements, in VASP, 6 runs (192 atoms): 1,399 to 6,412 s each on 32 vCPUs (AMD EPYC, Intel Xeon).", "LDA single point with optical matrix elements, in VASP, 6 runs (192 atoms): 865 to 6,404 s each on 32 vCPUs (AMD EPYC, Intel Xeon)."]}